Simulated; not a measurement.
{"formula": "Hf2MoAl3", "space_group": "R-3m", "property": "electric field gradients and quadrupole couplings", "method": {"name": "r²SCAN", "program": "dft", "known_error": "In our tests on 74 crystals, 83 quadrupole couplings of various elements lay typically 10% from the measured ones, and within 25% four times in five, though small ones can be far off."}, "notes": ["The gradients are for atoms at rest. Vzz is the tensor's principal value of largest size. A coupling is the size of eQVzz/h, for the isotope's tabulated quadrupole moment Q (Stone, IAEA, INDC(NDS)-0833, 2021).", "Spin–orbit coupling is left out, which can move the gradients at and beside Hf. In our tests it moved some heavy elements' by next to nothing, and Bi's in Bi₂Se₃ by over half."], "caution": "Some of these results are doubtful; see the notes after them.", "structure": {"cell": {"a": 5.264, "c": 13.078}, "sites": [["Hf", "6c", 0, 0, 0.3715], ["Mo", "3a", 0, 0, 0], ["Al", "9d", 0.5, 0, 0.5]], "relaxed_in": "r²SCAN", "starting_structure": "a calculated one from the Alexandria database"}, "values": {"sites": {"Hf": {"Vzz_1e21_V_per_m2": 13.6, "asymmetry": 0.0, "isotope": "177Hf", "quadrupole_coupling_size_MHz": 1105, "highest_NQR_line_MHz": 237}, "Mo": {"Vzz_1e21_V_per_m2": 7.16, "asymmetry": 0.0, "isotope": "95Mo", "quadrupole_coupling_size_MHz": 3.81, "highest_NQR_line_MHz": 1.14}, "Al": {"Vzz_1e21_V_per_m2": -2.97, "asymmetry": 0.06, "Vzz_axis": "towards a neighbouring Mo", "isotope": "27Al", "quadrupole_coupling_size_MHz": 10.5, "highest_NQR_line_MHz": 3.16}}}, "ground_state": {"method": "r²SCAN", "program": "dft", "energy_above_hull_meV_per_atom": 0, "magnetic_order": "none"}, "notes_on_the_results": {"notes": ["Among the atoms of Al, Vzz lies along 3 different directions.", "By Löwdin's projections, Al's p orbital along the axis of Vzz holds 0.92 electrons, and the two across it 0.76 each on average. These counts move charge from anions to cations, so they compare only between sites with like neighbours, and to about 0.03 electron. In our tests an imbalance of under 0.2 electron followed the gradient poorly.", "At Hf and Mo, a coarser mesh of k-points may change the gradient by up to a quarter, or by 0.04 × 10²¹ V/m² where it is small."]}, "run_times": {"this_property": ["r²SCAN single point with electric field gradients (6 atoms, 16×16×16 k-mesh): 12 s on 16 vCPUs (AMD EPYC).", "r²SCAN single point with electric field gradients (6 atoms, 12×12×12 k-mesh): 18 s on 4 vCPUs (AMD EPYC).", "r²SCAN single point (6 atoms, 1,024 k-points): 16 s on 4 vCPUs (AMD EPYC).", "Together these used 5.5 vCPU-minutes."]}}